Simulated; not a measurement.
{"formula": "EuO", "space_group": "Fm-3m", "property": "sound speeds, the Debye temperature, and rough estimates of the thermal conductivity", "method": {"name": "Christoffel's equation for sound, starting from the crystal as relaxed in r²SCAN", "program": "dft", "run_in": "r²SCAN", "by_quantity": ["Debye temperature, longitudinal speed of sound, transverse speed of sound: r²SCAN, from the elastic constants"], "in_general": "The elastic constants, from strained cells in the ground state's own method, give the speeds and the Debye temperature. Cahill's model gives the conductivity of a glass, and Slack's formula a rough one for the crystal, with no scattering calculated and the anharmonicity guessed from Poisson's ratio. In our test on 51 measured crystals, with r²SCAN's elastic constants, Slack's was typically off by a factor of 2.6, either way. The ground state's own program gives the stresses. Our own scripts fit the elastic constants to them, and apply the published formulas.", "caveats": ["The ground state's runs didn't search the filling of the open d or f shell, so a state of lower energy, perhaps with a gap, may have been missed."]}, "structure": {"cell": {"a": 5.047}, "sites": [["Eu", "4a", 0, 0, 0], ["O", "4b", 0.5, 0.5, 0.5]], "relaxed_in": "r²SCAN", "starting_structure": "a measured one from the Crystallography Open Database"}, "values": {"longitudinal_sound_speed_of_a_polycrystal_in_km/s": 4.71, "shear_sound_speed_of_a_polycrystal_in_km/s": 2.75, "Debye_mean_of_the_sound_speeds_in_km/s": 3.04, "highest_sound_speed_in_any_direction_in_km/s": 5.01, "lowest_sound_speed_in_any_direction_in_km/s": 2.53, "acoustic_impedance_of_a_polycrystal_in_MRayl": 40.9, "Debye_temperature_from_the_elastic_constants_in_K": 358, "least_lattice_thermal_conductivity_at_300_K_by_Cahill's_model_in_W/(m_K)": 0.82, "lattice_thermal_conductivity_at_300_K_by_Slack's_formula_in_W/(m_K)": null}, "notes_on_the_results": {"notes": ["Sound, from the elastic constants by the DFT code's r²SCAN: in a polycrystal 4.71 km/s lengthwise and 2.75 in shear, from a bulk modulus of 105 GPa, a shear modulus of 65.6 GPa and a density of 8.68 g/cm³. Its acoustic impedance is 40.9 MRayl.", "The three waves' speeds in km/s are 5.01, 2.53 and 2.53 along a. Over all directions they range from 2.53 to 5.01.", "Debye temperature: 358 K, from a mean speed of 3.04 km/s, which is over the single crystal's directions and weights the slowest waves most.", "Cahill's model gives 0.82 W/(m K) at 300 K for the conductivity that its lattice would have as a glass, which is roughly the least that it could have.", "In r²SCAN it is a metal, whose electrons carry and scatter heat, so Slack's estimate is left out."]}, "run_times": {"this_calculation": ["r²SCAN relaxation in a fixed cell for the elastic constants, 3 runs (2 atoms, 23×23×23 k-mesh, spin-polarised, 1 step): 26 to 37 s each on 16 vCPUs (Intel Xeon), summing to 97 s."]}}